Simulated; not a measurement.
{"step": "SiH2N(C(CH3)(NCH3))(CH3)* → SiHN(C(CH3)(NCH3))(CH3)* + H*", "face": "CsCl-type RuSi(110)", "about": "Part of a network of reactions for the thermal atomic layer deposition of RuSi on itself. The slab was cut from the crystal at rev-vdW-DF2's lattice (a = 2.931 Å), and is 6.3 Å thick, with its lowest 50% of atoms held and Ru and Si outermost. In rev-vdW-DF2 it had the lowest surface energy of 8 endings of 5 low-index faces that aren't polar, each in its smallest cell, at chemical potentials midway between those of the film's equilibria with its two neighbouring solids. In rev-vdW-DF2's tests of this slab with Cl, CO and an adatom, a finer k-mesh than the energies' moved an energy of adsorption by up to 0.03 eV (1.5%), a wider cell (where the site was the same) by 0.02 eV (1.1%), and more held layers by 0.04 eV (2.2%), where the percentages are of those energies' mean size. The film is taken to be this form of the crystal, though it may grow in another, or be amorphous.", "method": "Plane-wave PAW DFT in our DFT code. rev-vdW-DF2 made the structures and vibrations, from starts that learned potentials proposed, and r²SCAN+rVV10, optB88-vdW and RPBE are single points on those structures. optB88-vdW is close kin to rev-vdW-DF2, so their agreement shows little, and RPBE has no dispersion, so it binds large fragments too weakly. A star marks what is adsorbed. Each fragment is alone in its cell on a clean face, where a film that grows is crowded and rough. Energies are electronic, with no zero-point energy unless they say so. The slab is Ru32Si32, with its lowest 32 atoms held, in a cell of 0.97 nm² by 25 Å, with a dipole correction. Its k-mesh is 2×2 shifted for structures and 3×3 for energies, which are extrapolated from a Gaussian smearing of 0.2 eV. Each energy had a search for lower electronic states. rev-vdW-DF2's also tested for a magnet, and the other methods have spin only where it found one. Wavenumbers are with the slab held still, so by the reduced mass the stretch of a bond to one of its atoms is too low, by up to about half where that atom is much the lighter. Reactants and products are each at their lowest found, and apart, from runs that aren't among those timed here. Atoms count as bonded within 1.22 times the sum of their covalent radii plus 0.1 Å, and hollows of different stacking aren't told apart.", "search": "The learned potential PET-MAD began 18 scans and 40 guesses with the bonds half made, and refined the lowest, which it also tried at 24 other places. Another learned potential climbed from 32 copies of the lowest tops. DFT tried 4 of the lowest paths, and a lower one may exist. Moves between sites and conformers are taken to be faster than the step. One calculator jumped between all these structures, which is the likely cause of any warning on its trajectory's energy.", "known_errors": ["Against 15 barriers of small molecules on Ru, Rh, Ir and NiAl, derived from measurements (three are those of functionals that match molecular beams, one of them RPBE), the mean absolute error was 0.41 eV (46% of the mean size) in rev-vdW-DF2, 0.50 (55%) in r²SCAN+rVV10, 0.35 (39%) in optB88-vdW and 0.16 (18%) in RPBE. On average rev-vdW-DF2 put the 7 from the gas 0.56 eV (77%) too low, the 5 splittings on the surface 0.29 eV (31%) too low and the 3 recombinations 0.28 eV (22%) too high. In rev-vdW-DF2, 29 differences between them of over 0.2 eV (0.87 on average) were 58% off, and 86% had the right sign. So rev-vdW-DF2 missed our pass mark (0.2 eV and 25%, with differences under 50% off and 85% right in sign). RPBE met it. Trends between faces are barely tested. No measured case had a halogen, a precursor or a large ligand, or was on Mo or a silicide.", "A random 162 steps were searched again on PET-MAD alone, about three times as hard and from another seed. In rev-vdW-DF2 its top was over 0.1 eV lower (about 14% of a typical barrier) in 24, and that much higher in 11. Only 10 of the lower ones were converged saddles that lead to the products, and those were at most 0.5 eV lower.", "As a test of the program alone, VASP made r²SCAN+rVV10 single points on the same structures for 1099 steps of smaller fragments without spin. Its barriers differed from our DFT code's by a mean 0.004 eV (0.6% of their mean size), and by at most 0.03."], "outcome": "The top is a saddle that was converged on DFT's forces, with a negative curvature along its mode. DFT relaxations from its two sides gave the structures before and after it. Those could stop at 0.05 eV/Å, so either may be a shelf and no true minimum.", "top_above_the_reactants_eV": {"rev-vdW-DF2": 0.44, "r²SCAN+rVV10": 0.53, "optB88-vdW": 0.46, "RPBE": 0.49, "range": "0.09 eV, 19% of their mean size (0.09 eV without RPBE)"}, "reaction_energy_eV": {"rev-vdW-DF2": 0.17, "r²SCAN+rVV10": 0.21, "optB88-vdW": 0.17, "RPBE": 0.19, "range": "0.04 eV, 22% of their mean size (0.04 eV without RPBE)", "signs": "agree"}, "rates": {"about": "By transition-state theory, at kT/h over the highest in free energy of the top and the two sides, with no tunnelling, diffusion or count of equivalent paths. Where two fragments meet, a constant is per site, and is to be multiplied by both coverages. The adsorbate's atoms vibrate harmonically on a rigid slab, with imaginary modes and those under 50 cm⁻¹ raised to that, which understates the entropy of what is loosely bound.", "°C": [200, 300, 400], "forward": {"rev-vdW-DF2_zero_point_change_to_the_top_eV": -0.09, "rev-vdW-DF2_prefactor_over_the_top_at_300_°C_per_s": "1.4e+13", "log10_rate_constant_per_s": {"rev-vdW-DF2": [9.3, 10.1, 10.6], "r²SCAN+rVV10": [8.4, 9.3, 9.9], "optB88-vdW": [9.1, 9.9, 10.5], "RPBE": [8.8, 9.6, 10.2], "range": [0.9, 0.8, 0.7], "range_without_RPBE": [0.9, 0.8, 0.7]}}, "backward": {"rev-vdW-DF2_zero_point_change_to_the_top_eV": -0.05, "rev-vdW-DF2_prefactor_over_the_top_at_300_°C_per_s": "8.5e+12", "log10_rate_constant_per_s": {"rev-vdW-DF2": [10.5, 11.0, 11.3], "r²SCAN+rVV10": [9.9, 10.5, 10.9], "optB88-vdW": [10.3, 10.8, 11.1], "RPBE": [10.2, 10.7, 11.0], "range": [0.6, 0.5, 0.4], "range_without_RPBE": [0.6, 0.5, 0.4]}}}, "in_rev-vdW-DF2": {"apart": {"SiH2N(C(CH3)(NCH3))(CH3)*": "N to 1 Si; Si to 2 Ru and 1 Si; H to 1 Ru", "SiHN(C(CH3)(NCH3))(CH3)*": "N to 1 Si; Si to 2 Ru and 1 Si", "H*": "H to 1 Ru"}, "along_the_path": {"before": {"eV_against_the_top_on_the_structures_mesh": -0.44, "parting_Si16–H18_Å": 1.73, "bonded": "N to 1 Si; Si to 2 Ru and 1 Si; H to 1 Ru"}, "top": {"eV_against_the_top_on_the_structures_mesh": 0.0, "parting_Si16–H18_Å": 3.58, "bonded": "N to 1 Si; Si to 2 Ru and 1 Si; H to 1 Ru"}, "after": {"eV_against_the_top_on_the_structures_mesh": -0.22, "parting_Si16–H18_Å": 4.63, "bonded": "N to 1 Si; Si to 2 Ru and 1 Si; H to 1 Ru"}}, "at_the_top": {"bonds_to_the_slab_Å": {"N5–Si(s)": [1.9], "Si16–Ru(s)": [2.33, 2.45], "Si16–Si(s)": [2.8], "H18–Ru(s)": [1.69]}, "own_bonds_Å": {"C1–N5": 1.47, "N5–C6": 1.34, "C6–C7": 1.5, "C6–N11": 1.34, "N11–C12": 1.47, "N11–Si16": 1.86, "Si16–H17": 1.51}, "bader_charge_e": -0.13, "bader_charges_e": {"C1": 0.31, "N5": -1.36, "C6": 1.03, "C7": 0.01, "N11": -1.39, "C12": 0.31, "Si16": 1.55}, "work_function_eV": {"clean": 5.14, "with_it": 3.53}, "d_band_centre_of_the_bonded_atoms_when_clean_eV": -1.33, "largest_move_of_a_slab_atom_Å": 0.7, "wavenumbers_cm-1": "473i 42 62 94 101 120 154 193 207 214 243 264 269 284 324 373 414 434 474 520 543 649 795 837 969 999 1028 1082 1088 1110 1133 1154 1345 1368 1381 1404 1420 1424 1438 1443 1454 1463 1507 1570 2027 2904 2924 2950 2985 2988 3001 3011 3015 3083", "structure_Å": "C1 0.00 0.00 3.18; H2 0.99 -0.44 2.95; H3 -0.01 1.02 2.78; H4 -0.14 0.06 4.27; N5 -1.10 -0.74 2.55; C6 -1.65 -1.77 3.21; C7 -0.87 -2.47 4.30; H8 0.14 -2.08 4.39; H9 -0.81 -3.54 4.04; H10 -1.37 -2.40 5.28; N11 -2.85 -2.27 2.87; C12 -3.33 -3.49 3.54; H13 -4.35 -3.70 3.19; H14 -2.71 -4.36 3.28; H15 -3.36 -3.37 4.64; Si16 -4.17 -1.46 1.85; H17 -5.03 -1.05 3.02; H18 -6.42 -4.18 1.28; Si(s) -1.21 -0.53 0.66; Si(s) -2.69 -2.81 -0.11; Ru(s) -3.55 -0.32 -0.09; Ru(s) -5.19 -2.70 0.00; Ru(s) -6.92 -5.04 -0.09"}}, "run_times": ["a search for a fragment's poses with the learned potential PET-MAD (82 atoms): 747 s on 16 vCPUs (Intel Xeon).", "a search for a step's saddles with the learned potential PET-MAD (82 atoms): 749 s on 16 vCPUs (Intel Xeon).", "rev-vdW-DF2 search for a saddle and its ends in our DFT code, with the learned potential PET-MAD choosing the steps, 2 runs (82 atoms): 783 to 1,391 s each on 16 vCPUs (Intel Xeon).", "rev-vdW-DF2 relaxation of a slab in our DFT code (64 atoms): 22 s on 16 vCPUs (AMD EPYC).", "rev-vdW-DF2 single point on a slab in our DFT code, with a search for lower electronic states, 3 runs (64 to 82 atoms): 13 to 164 s each on 16 vCPUs (AMD EPYC).", "r²SCAN+rVV10 single point on a slab in our DFT code, with a search for lower electronic states, 2 runs (64 to 82 atoms): 79 to 238 s each on 16 vCPUs (AMD EPYC, Intel Xeon).", "optB88-vdW single point on a slab in our DFT code, with a search for lower electronic states, 2 runs (64 to 82 atoms): 22 to 196 s each on 16 vCPUs (AMD EPYC, Intel Xeon).", "RPBE single point on a slab in our DFT code, with a search for lower electronic states, 2 runs (64 to 82 atoms): 19 to 126 s each on 16 vCPUs (AMD EPYC, Intel Xeon).", "searches for saddles and their ends with a learned potential, and not DFT (82 atoms): 29 s on one shared H100.", "rev-vdW-DF2 force constants of an adsorbate by finite differences in our DFT code, 3 runs (82 atoms): 346 to 453 s each on 16 vCPUs (AMD EPYC)."]}